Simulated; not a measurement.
{"formula": "CoGeF6", "space_group": "R-3", "property": "Bader charges", "method": {"name": "r²SCAN+U (U = 2.3 eV on Co), with Bader's analysis of the density", "program": "our DFT code", "known_error": "In our tests on over 100 crystals, our DFT code's and VASP's mean charges of an element differed by 0.01 e in the median, and by about 0.3 e at most, in perchlorates, where our DFT code's match a calculation with all the electrons."}, "notes": ["A Bader charge is not an oxidation state: in a salt it's usually smaller, and in an alloy it also counts how the atoms share the space.", "Our own script averages the atoms' charges, and gives any maximum of the density on a bond between two like atoms of a non-metal or metalloid to those atoms.", "The remaining notes are on the crystal's structure and ground state.", "In our tests on five chlorides and bromides, the gap in r²SCAN with a U was up to 1.5 eV too narrow. We have tested no fluoride, whose gap may be several eV too narrow.", "r²SCAN+U can choose the wrong magnetic order, or give one to a crystal that really has none."], "structure": {"cell": {"a": 4.989, "c": 13.224}, "sites": [["Co", "3a", 0, 0, 0], ["Ge", "3b", 0, 0, 0.5], ["F", "18f", 0.0256, 0.386, 0.2452]], "relaxed_in": "r²SCAN+U (U = 2.3 eV on Co)", "starting_structure": "a calculated one, made by putting other elements into a structure from the Materials Project or the Crystallography Open Database and relaxing it with the learned potential PET-OMat"}, "values": {"mean_charges_e": {"Co": 1.61, "Ge": 2.83, "F": -0.74}, "mean_basin_volumes_Å3": {"Co": 9.2, "Ge": 5.4, "F": 13.4}}, "ground_state": {"method": "r²SCAN+U", "program": "our DFT code", "energy_above_hull_meV_per_atom": 0, "magnetic_order": "antiferromagnetic"}, "run_times": {"this_property": ["Our DFT code, r²SCAN+U single point with Bader charges (16 atoms, 256 k-points, spin-polarised): 14 s on 16 vCPUs (AMD EPYC)."]}}